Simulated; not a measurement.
{"formula": "HgMo(SO4)2", "space_group": "R-3", "property": "magnetic ground state among collinear orders", "method": {"name": "r²SCAN+U (U = 2.7 eV on Mo)", "program": "dft", "known_error": "On oxides and halides with a U in our tests, it told rightly whether a magnet has a net moment or is an antiferromagnet in 158 of 184, missed measured ordered moments by 0.3 μB on average, and gave an order to 10 of 11 that really have none. Its competing phases and elements may have used any of our builds. Put on one zero, their energies agreed within 0.13 meV per atom in nine of ten, but about one magnetic run in fifty ended in another state."}, "notes": ["The moments are spins alone, and a site's is that within a sphere whose radius is about 0.4 of its atom's shortest bond. That holds only a third to three quarters of a 4d or 5d ion's spin.", "The values with spin–orbit coupling rest on a further run, with no atom moved and the spins started along c. All the others leave it out.", "The gap in r²SCAN+U may be too narrow, but a U on Mo or W can also open a gap in a crystal that is really a metal."], "caution": "Some of these results are doubtful; see the notes after them.", "values": {"magnetic_order": "antiferromagnetic", "kind_of_order_is_decided_in_this_method": true, "net_moment_μB_per_formula_unit": 0.0, "site_moments_μB": {"Hg": [0.4, -0.4], "Mo": [1.8, -1.8]}, "with_spin_orbit": {"sizes_of_spin_moments_μB": {"Hg": 0.4, "Mo": 1.8}}, "without_it_on_the_same_k_points": {"sizes_of_spin_moments_μB": {"Hg": 0.4, "Mo": 1.8}}, "list_of_orders": [{"order": "the ground state's order (spins opposed in 2/3 of the Mo–Mo pairs at 4.86 Å and 2/3 at 8.45 Å)", "energy_meV_per_magnetic_atom": -16.1}, {"order": "spins opposed in 2/3 of the Mo–Mo pairs at 4.86 Å and 1/3 at 8.45 Å", "energy_meV_per_magnetic_atom": -15.0}, {"order": "parallel spins", "energy_meV_per_magnetic_atom": 0}, {"order": "spins opposed in none of the Mo–Mo pairs at 4.86 Å and all at 8.45 Å", "energy_meV_per_magnetic_atom": 7.6}]}, "structure": {"cell": {"a": 4.857, "c": 23.957}, "sites": [["Hg", "3a", 0, 0, 0], ["Mo", "3b", 0, 0, 0.5], ["S", "6c", 0, 0, 0.2413], ["O", "6c", 0, 0, 0.3022], ["O", "18f", 0.0158, 0.2956, 0.2201]], "relaxed_in": "r²SCAN+U (U = 2.7 eV on Mo)", "starting_structure": "a calculated one from the Alexandria database"}, "ground_state": {"method": "r²SCAN+U", "program": "dft", "energy_above_hull_meV_per_atom": 25}, "notes_on_the_results": {"notes": ["By their coarse meshes of k-points, the list's energies can be several meV off.", "Spins are opposed in 2/3 of the Mo–Mo pairs at 4.86 Å. The spins form alternating (012) layers, 4.0 Å apart.", "This is the lowest state found from 12 collinear starts. The list's distances and energies, per Mo, are from rougher runs with fewer k-points, on the structure relaxed from parallel spins. With the two compared states relaxed and with the full k-points, this state lies 18.0 meV per Mo below parallel spins. The list leaves out further states, from +9.5 up.", "In its magnetic order, a distortion strains the crystal by up to 0.5% and shifts atoms by up to 0.04 Å, which is averaged out in the structure that is given."]}}